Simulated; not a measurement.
{"formula": "WO3", "space_group": "P2_1/c", "property": "orbital make-up of the electronic states", "method": {"name": "r²SCAN, with Löwdin's projections of the states", "program": "our DFT code", "known_error": "In our tests on 61 crystals, our DFT code and VASP agreed within 0.05 eV on a centre and 1 point on a share nine times in ten, but another choice of orbitals often changes a share by 10 to 60% of itself, and typically moves a centre by 0.1 eV, or by 0.3 for an early metal's d and 0.7 for a metal's p."}, "notes": ["Our DFT code projects the states on free atoms' orbitals, made orthogonal by Löwdin's method, and our own script averages over energy, so counts and shares are approximate.", "A shell's centre is the mean energy of the middle 80% of its filled states, over all its element's atoms, and its marks are the means around their 10% and 90% points. Its count includes its share of the bonds, so a formally empty shell has one too.", "What a shell has below the lowest energy that is counted, as in the 2s bands of N, O and F, is left out, so its count can be short.", "Energies are from the valence-band top, and states are counted down to −12 eV. A shell may have gaps between its marks, so its centre is a mean and needn't be a level. Weight in a distant band can pull a mark far out, and the centre too.", "The shares of the highest filled and the lowest empty state are means over any states that are degenerate with them. Those within 0.3 eV can differ, since a flatter band nearby can outweigh that state.", "The rest of the states lies in shells that aren't named, such as most elements' outer s, or in no orbital, as between the atoms. Most metals' empty p shells aren't projected on, so their neighbours' counts and shares take in part of that weight.", "These states are calculated without spin–orbit coupling, which would split W 5d.", "The remaining notes are on the crystal's structure and ground state.", "The gap in r²SCAN is typically 20 to 30% too narrow, by our tests."], "structure": {"cell": {"a": 7.341, "b": 7.554, "c": 10.603, "beta": 133.12}, "sites": [["W", "4e", 0.0331, 0.0301, 0.2807], ["W", "4e", 0.4688, 0.5255, 0.7168], ["O", "4e", 0.0229, 0.2406, 0.7353], ["O", "4e", 0.2134, 0.0106, 0.9951], ["O", "4e", 0.2238, 0.0355, 0.5055], ["O", "4e", 0.2787, 0.5339, 0.2787], ["O", "4e", 0.2801, 0.5336, 0.7807], ["O", "4e", 0.5026, 0.7405, 0.2206]], "relaxed_in": "r²SCAN", "starting_structure": "a measured one from the Crystallography Open Database"}, "values": {"filled_shells": {"W 5d": {"electrons_per_atom": 3.0, "centre_eV": -4.3, "lower_mark_eV": -6.3, "upper_mark_eV": -2.4}, "O 2p": {"electrons_per_atom": 4.8, "centre_eV": -2.64, "lower_mark_eV": -5.6, "upper_mark_eV": -0.5}}, "shares_within_0.3_eV_of_the_valence_band_top_percent": {"O 2p": 99, "W 5d": 1, "the rest": 1}, "shares_within_0.3_eV_of_the_conduction_band_bottom_percent": {"W 5d": 84, "O 2p": 14, "the rest": 2}, "shares_of_the_highest_filled_state_percent": {"O 2p": 99, "the rest": 1}, "shares_of_the_lowest_empty_state_percent": {"W 5d": 88, "O 2p": 10, "the rest": 2}}, "ground_state": {"method": "r²SCAN", "program": "our DFT code", "energy_above_hull_meV_per_atom": 0, "magnetic_order": "none"}, "run_times": {"this_property": ["Our DFT code, r²SCAN single point with density of states (32 atoms, 4×4×4 k-mesh, 448-point k-mesh for the density of states): 73 s on 16 vCPUs (AMD EPYC)."]}}